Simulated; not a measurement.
{"formula": "La3Mg2", "space_group": "I4/mmm", "property": "Bader charges", "method": {"name": "r²SCAN, with Bader's analysis of the density", "program": "our DFT code", "known_error": "In our tests on over 100 crystals, our DFT code's and VASP's mean charges of an element differed by 0.01 e in the median, and by about 0.3 e at most, in perchlorates, where our DFT code's match a calculation with all the electrons."}, "notes": ["Sites are numbered by element in the order of the structure's list, and are given only where an element's atoms differ by 0.05 e or more.", "A Bader charge is not an oxidation state: in a salt it's usually smaller, and in an alloy it also counts how the atoms share the space.", "Our own script averages the atoms' charges, and gives any maximum of the density on a bond between two like atoms of a non-metal or metalloid to those atoms.", "Electrons between the atoms, as in an electride, count as an atom's unless the density has a maximum there."], "caution": "The crystal's structure or ground state is in some doubt; see the notes after the results.", "values": {"mean_charges_e": {"La": 0.45, "Mg": -0.68}, "charges_of_unlike_sites_e": {"La1": 0.66, "La2": 0.35}, "mean_basin_volumes_Å3": {"La": 34.8, "Mg": 30.4}}, "structure": {"cell": {"a": 4.004, "c": 20.6}, "sites": [["La", "2a", 0, 0, 0], ["La", "4e", 0, 0, 0.1889], ["Mg", "4e", 0, 0, 0.4048]], "relaxed_in": "r²SCAN", "starting_structure": "a calculated one from the Alexandria database"}, "ground_state": {"method": "r²SCAN", "program": "our DFT code", "energy_above_hull_meV_per_atom": 11, "magnetic_order": "antiferromagnetic", "kind_of_order_is_decided_in_this_method": false}, "notes_on_the_results": {"notes": ["The remaining notes are on the crystal's structure and ground state.", "The magnetic order is undecided, since the lowest states are too close to rank with confidence. DFT often gives a metal weak moments that the real one lacks, so this one's may not be real."]}, "run_times": {"this_property": ["Our DFT code, r²SCAN single point with Bader charges (10 atoms, 392 k-points, spin-polarised): 33 s on 16 vCPUs (AMD EPYC)."]}}